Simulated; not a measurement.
{"formula": "RbUH2Br8", "space_group": "P-1", "property": "effective masses", "method": {"name": "r²SCAN+rVV10 without spin–orbit coupling or phonons, as the bare bands' conductivity masses, averaged over each edge's carriers at 300 K", "program": "The DFT code and BoltzTraP2 26.3.1"}, "notes": ["A carrier's mass is the harmonic mean over directions.", "The distance to the next band is the least at one k-point, among the states within 0.1 eV of the edge.", "A density-of-states mass is that of one band with both spins which would hold as many carriers.", "The moments are held in their order, which a real crystal may have lost at 300 K. Another order, even of nearly the same energy, can halve or double a heavy mass.", "Values are capped at 50 mₑ. A heavier mass is only rough, and the interpolation's noise can make it far too light.", "In reality an actinide's 5f bands are much changed by spin–orbit coupling and by correlation, which are left out, so the figures for any edge that is made of them are only a rough guide.", "Coordinates of k are in the reciprocal axes of the conventional cell.", "The remaining notes are on the crystal's structure and ground state.", "A partly filled 5f shell has several states in r²SCAN, and a calculation can end in one that is up to 0.1 eV per atom above the lowest, with another gap and another ranking of the magnetic orders.", "The ground state's moments on uranium are the spins alone, without the orbital moments that spin–orbit coupling brings. The real moments on uranium, and their order, may be quite different, or they may vanish.", "r²SCAN puts the filled 5f levels of uranium too high and the empty ones too low, so the real gap may be much wider than r²SCAN's, as it was by 1.5 to 2 eV in our tests of three dioxides.", "With spin–orbit coupling a gap in r²SCAN+rVV10 is usually too narrow, so it needn't be nearer the real one than the gap without.", "r²SCAN+rVV10 can choose the wrong magnetic order, or give one to a crystal that really has none."], "caution": "Some of these results are doubtful; see the notes after them.", "structure": {"cell": {"a": 6.761, "b": 6.618, "c": 9.464, "alpha": 80.44, "beta": 75.22, "gamma": 78.32}, "sites": [["Rb", "1a", 0, 0, 0], ["U", "1b", 0, 0, 0.5], ["H", "2i", 0.2897, 0.5538, 0.7293], ["Br", "2i", 0.2571, 0.09, 0.6459], ["Br", "2i", 0.2444, 0.6321, 0.4646], ["Br", "2i", 0.2254, 0.1655, 0.2437], ["Br", "2i", 0.2967, 0.4973, 0.8818]], "relaxed_in": "r²SCAN+rVV10", "starting_structure": "a calculated one from the Alexandria database"}, "values": {"electron_mass_mₑ": 13, "electron_masses_by_direction_mₑ": {"at 13° from [1−10]": 7.2, "at 19° from [11−1]": 16, "at 19° from c": 31}, "electron_mass_within_layers_mₑ": 18, "electron_density_of_states_mass_mₑ": 7.6, "effective_density_of_conduction_states_at_300_K_per_cm3": 5.3e+20, "conduction_bottom_at": "zone-boundary point k = (0.5, 0, 0.5)", "distance_to_the_next_conduction_band_of_its_spin_eV": 0.0, "distance_to_the_conduction_bottom_of_the_other_spin_eV": 0.39, "hole_mass_mₑ": "over 50", "hole_masses_by_direction_mₑ": {"at 10° from [110]": "over 50", "at 8° from [1−10]": "over 50", "normal to the ab plane": "over 50"}, "hole_mass_within_layers_mₑ": "over 50", "hole_density_of_states_mass_mₑ": 20, "effective_density_of_valence_states_at_300_K_per_cm3": 2.3e+21, "valence_top_at": "Γ", "distance_to_the_next_valence_band_of_its_spin_eV": 0.37, "distance_to_the_valence_top_of_the_other_spin_eV": 0.42}, "ground_state": {"method": "r²SCAN+rVV10", "program": "dft", "energy_above_hull_meV_per_atom": 22, "magnetic_order": "ferromagnetic", "kind_of_order_is_decided_in_this_method": false}, "notes_on_the_results": {"notes": ["The valence band comes within 0.02 eV of its top at the zone-boundary point k = (0.5, 0, 0.5) too.", "Holes, whose edge lies at Γ: 2400 mₑ at 10° from [110], 5100 at 8° from [1−10] and 75000 normal to the ab plane, with a harmonic mean of 4700. Within the layers the mass runs from 2700 mₑ at 4° from b to 40000 at 13° from c, with a harmonic mean of 5100. Their band comes within 0.02 eV of that edge at the zone-boundary point k = (0.5, 0, 0.5), where the gap counts as direct. Their density-of-states mass, that of one band with both spins which would hold as many carriers as all their valleys do, is 20.1 mₑ. At the edge's own wavevector, the next band of its spin lies 0.72 eV lower. Among the states within 0.1 eV of the edge, that vertical distance falls to about 0.37 eV. The other spin's edge lies about 0.42 eV lower.", "HSE06 puts the conduction bottom at zone-boundary point k = (0.5, 0, 0), so the electrons' masses may differ from these.", "HSE06 puts the valence top at zone-boundary point k = (0.5, 0, 0), so the holes' masses may differ from these.", "The gap of these bands, 1.57 eV, is well under HSE06's, 2.81, so their edges may be other states than the real ones, or have other shapes.", "A check of the slopes at some points suggests that the interpolation makes the electrons about 10% too heavy.", "The remaining notes are on the crystal's structure and ground state.", "The crystal's relaxation moved far from the starting structure.", "The magnetic order is undecided, since the lowest states are too close to rank with confidence."], "on_the_method": {"known_error": "We have no test on magnets or on bands as narrow as its electrons' and holes', whose masses depend strongly on the functional, and whose real carriers often hop as small polarons."}}, "run_times": {"this_property": ["r²SCAN+rVV10 single point with band energies, 5 runs (12 atoms, 112 k-points, spin-polarised): from 27 s (bands at 1 k-point) to 3.5 min (bands at 320 k-points) on 16 vCPUs (Intel Xeon), summing to 6.1 min.", "BoltzTraP2, band interpolation and Boltzmann transport (12 atoms, 12 bands, 335 irreducible k-points): 9 s on 4 vCPUs (AMD EPYC).", "Together these used 98 vCPU-minutes."]}}